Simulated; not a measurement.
{"defect": "a vacancy of O", "passivant": "H", "place": "5.3 Å into the amorphous SiO₂ from interface 1, Si(001) under SiO₂", "stack": "SiO₂ on Si(001)", "series": ["H at the O vacancy of amorphous SiO₂ in a stack of SiO₂ on Si(001), by its depth at interface 1, Si(001) under SiO₂"], "model": "The clean cell has 258 atoms and is 12.2 × 12.2 Å in the plane. It repeats 18 Å of Si and 12 Å of amorphous SiO₂, with no vacuum. In the plane the Si has r²SCAN's lattice constant (a = 5.444 Å). The film is one small, fully bonded network of about 2.3 g/cm³, which stands in for the glass. The channel's atoms with one, two and three bonds to O number 2, 6 and 2 at interface 1, and 4, 5 and 2 at interface 2. The cell is one of 48 networks that were annealed by switching bonds under a model of springs, with six H atoms on chosen sorts of site. The learned potential PET-MAD relaxed the lowest, and r²SCAN chose among eight for a low energy, a clean gap, a small field in the channel and a usual density. The cell was aged until 47 anneals and pushes with PET-MAD proposed nothing that r²SCAN put 0.01 eV lower. r²SCAN then relaxed its atoms and its period. A real interface has many local structures, and this is only one.", "method": "Plane-wave PAW DFT in our DFT code, with waves that fade out about a cutoff of 510 eV and end at 561, the one k-point (¼, ¼, ¼) and 0.01 eV of Gaussian smearing. The meta-GGA r²SCAN and the screened hybrid HSE06 each relaxed all the atoms, at a fixed lattice. The learned potential PET-MAD, which knows no charge, relaxed 48 starts of the bare defect and 48 with the passivant, and proposed their forms. Rough neutral single points, and then the relaxed states' orbitals, suggested which charges could be stable with the Fermi level between about -1.6 and 2.7 eV on HSE06's scale below. No charge past ±4 was tried, nor past ±2 in a cell that differs from the clean one only by an O atom or an added H. r²SCAN relaxed the likeliest forms, and any that were built by rule, with the charge +2, +1 or 0 when bare and +1, 0 or −1 with the passivant. In each charge that the bare defect or the passivated one held, it also relaxed any new form among the lowest two that another learned potential found from those forms and 32 or more distortions. For the bare and the passivated defect that search had two rounds, whose starts and forms are counted together, repeats included. The second had more and other distortions, and handed up to twice as many forms to r²SCAN. HSE06 relaxed the lowest of them, and further starts. Each charge's lowest state was then solved again with a free spin and a search for lower electronic states. A charge counts only if it stays at the defect, and its periodic images are removed by this study's own solution of Komsa and Pasquarello's model for layered dielectrics. The single points are only of the charges that HSE06 holds. So small a cell can't show a shallow level. A layer's band edges are calculated apart, in the same functional on a k-mesh, and lined up by the potential at its inner atoms. They are the bulk material's, and lack a thin layer's confinement, though a monolayer's are those of the lone sheet. A crystal's have r²SCAN's shift from spin–orbit coupling, which nothing else has, and a glass's lie in the tails of its bands. No energy has vibrations or temperature.", "known_errors": "Against 10 measured activation energies of H₂'s reaction with dangling bonds and of the H's loss, with zero-point terms, HSE06 was 0.35 eV off on average (16% of their size). That missed our marks, but beat predicting no change between like cases. The others' mean misses were: HISS 0.36 eV (17%), r²SCAN 0.39 eV (18%). At the Si and Ge of a channel, its barriers counted from H₂ in the gas were on average 0.33 eV too low (21%), and its energies to free an H atom 0.48 eV too high (18%). Some of the measured barriers count from H₂ dissolved in the oxide, which could move that first error by 0.1 eV (6%) either way. Those are all in Si, SiGe, SiC or SiO₂, and no other material's, passivant's or step's energy was checked. r²SCAN's anharmonic X–H stretches were on average 2.6% from 12 measured ones, some of them on free surfaces. That failed our check, as it did no better between like cases than predicting no change. Against 10 measured levels of dangling bonds at Si and SiC under SiO₂, HSE06 was 0.58 eV off on average (28% of the gap). That failed our check, as it did no better between like cases than predicting no change. On Si its +1/0 levels were on average 0.31 eV too low (28%), and its 0/−1 levels 0.13 eV too high (12%). On SiC those of a C adatom over a second-layer C, which may not be the measured centre, were 2.01 eV too high (62%). Against 46 measured levels of main-group defects in bulk crystals, placed in the middle of such stacks' channels, HSE06 gave a value for 43, and was 0.13 eV off on average (7% of the gap). That missed our marks, but beat predicting no change between like cases. Against 24 measured levels of transition metals placed likewise, HSE06 was 0.18 eV off on average (13% of the gap). That passed our check. Against 9 measured levels in insulators, which are less surely assigned, HSE06 gave a value for 7, and was 0.54 eV off on average (8% of the insulator's calculated gap), mostly too low. That missed our marks, but beat predicting no change between like cases. Against 36 measured valence offsets at insulators, HSE06 was 0.73 eV off on average (36% of their size), mostly too low. That missed our marks, but beat predicting no change between like cases. HSE06's isotropic hyperfine couplings were a median of 22% from 9 measured ones. That missed our marks, but beat predicting no change between like cases. This stack's HSE06 barrier for holes from Si into amorphous SiO₂, as a mean over its interfaces, is 0.74 eV (17%) under the median of 4 laboratories' measurements. This stack's HSE06 barrier for electrons from the valence edge of Si into amorphous SiO₂, as a mean over its interfaces, is 0.49 eV (12%) under the median of 2 laboratories' measurements. A 4×4 k-mesh moved r²SCAN's formation energies of seven defects by up to 0.03 eV (about 1%) in a stack on Si that is 12 Å wide, and a Si vacancy's by 0.18 eV (about 5%) in one of 11 Å. The search for forms had one round unless the method says two, and it can miss a lower one, above all in a glass. After one round, a harder search put some charge over 0.1 eV lower in r²SCAN in 18 of 70 random defects, by 0.55 eV on average (19% of those formation energies) and up to 1.3. After two, a third round did so in 8 of 50 others, by 0.47 eV on average (23% of those formation energies) and up to 1.0. A state with fewer than two unpaired electrons had our DFT code's light search for lower electronic states, and its standard one lowered none of 180 such states. In 139 defects, VASP's r²SCAN levels on the same structures differed by 0.02 eV on average (0.8% of the first layer's HSE06 gap). In 73 cases drawn at random, a wider search from another seed found a passivated form over 0.1 eV lower in r²SCAN for 21, by up to 3.44 eV (74% of its binding energy). In 69 cases, VASP's r²SCAN binding energy on the same structures differed by 0.03 eV on average (0.5%).", "notes": ["The lone interstitial: In HSE06's charge +1 it brings the new bond O223–H259. In HSE06's charge −1 it brings the new bonds O140–Si149 and H141–H259. In HSE06's charge −1 one of the stack's own H atoms has left its bond (O140–H141) to form H₂, which makes another defect. Its energy and levels include that reaction.", "At a level outside the gap of Si, one of the two charges would in time give its carrier to those bands. It stays at the defect here, since this thin cell's gap is wider or its own atoms hold it.", "Bare: The defect may have further levels in its own layer's wider gap, since a charge whose orbital lies in the bands of Si can't be kept on it here.", "With the passivant: The defect may have further levels in its own layer's wider gap, since a charge whose orbital lies in the bands of Si can't be kept on it here.", "The interstitial H that some binding energies count from isn't at the named place in every charge. In HSE06 its charge +1 lies 5.7 Å into the amorphous SiO₂ and its charge −1 lies 5.5 Å into the amorphous SiO₂."], "conventions": "Edges, levels and orbitals count from each functional's own valence edge of Si, where that layer comes nearest to the bare defect, though a lone interstitial inside that layer counts from the edge at its own place. A built-in field makes that edge vary with depth, which moves any energy that changes the charge. A binding energy is what it takes to remove the passivant, and a reaction energy is negative where passivation gives energy off. An energy at an edge or at mid-gap has the Fermi level there in Si, and each defect in its lowest held charge. Atoms keep their numbers in the clean stack, added ones follow those, and z runs across the layers. Each near atom is at its periodic image nearest the defect, so a bond may cross the cell's edge. An IAO charge is an atom's charge in our DFT code's intrinsic atomic orbitals.", "band_edges_eV": {"HSE06": {"Si": {"valence": 0.0, "conduction": 1.13}, "amorphous SiO₂": {"valence": -3.69, "conduction": 3.78}}, "HISS": {"Si": {"valence": 0.0, "conduction": 1.41}, "amorphous SiO₂": {"valence": -4.2, "conduction": 4.35}}, "TASK": {"Si": {"valence": 0.0, "conduction": 1.0}, "amorphous SiO₂": {"valence": -3.49, "conduction": 5.01}}, "r²SCAN": {"Si": {"valence": 0.0, "conduction": 0.76}, "amorphous SiO₂": {"valence": -3.1, "conduction": 3.26}}, "G₀W₀ from HSE06, in the bulk crystal, on HSE06's scale, with no like correction to the defect's levels": {"known_error": "G₀W₀'s edges aren't shown to be better than the hybrids'. It has no vertex terms or vibrations, its gap of Si is 1.41 eV, or 26% over the 1.12 measured at room temperature, and a start from r²SCAN made seven crystals' gaps 6 to 15% narrower.", "Si": {"valence": -0.55, "conduction": 0.86}}}, "binding_energy_eV": {"against a free H atom": {"with both in charge +1": {"HSE06": 5.03, "HISS": 5.2, "r²SCAN": 4.93}, "with both in charge 0": {"HSE06": 0.84, "HISS": 0.89, "r²SCAN": 1.05}, "at the valence edge": {"HSE06": 1.83, "HISS": 2.05}, "at mid-gap": {"HSE06": 1.27, "HISS": 1.35, "r²SCAN": 1.33}, "at the conduction edge": {"HSE06": 0.84, "HISS": 0.89, "r²SCAN": 1.05}}, "against interstitial H, as found at one place 2.3 Å into the amorphous SiO₂": {"at the valence edge, where HSE06 gives that the charge +1": {"HSE06": 0.5, "r²SCAN": 0.65}, "at mid-gap, where HSE06 gives that the charge +1": {"HSE06": 0.5, "r²SCAN": 0.51}, "at the conduction edge, where HSE06 gives that the charge −1": {"r²SCAN": -0.14}}}, "reaction_energy_at_mid-gap_eV": {"exchanging atoms with H₂ molecules": {"HSE06": 1.0, "HISS": 0.92, "r²SCAN": 1.0}}, "effect on the gap of Si": {"bare, it is neutral across the gap; with the passivant, it has a deep level in the gap": ["HSE06", "HISS", "TASK", "r²SCAN"]}, "lowest_held_charges_as_the_Fermi_level_rises_through_that_gap": {"bare": {"HSE06": ["0"], "HISS": ["0"], "TASK": ["0"], "r²SCAN": ["0"]}, "passivated": {"HSE06": ["+1", "0"], "HISS": ["+1", "0"], "TASK": ["+1", "0"], "r²SCAN": ["+1", "0"]}}, "charge_transition_levels_eV": {"bare": {"+2/+1, which are never the lowest together in HSE06": {"HSE06": 0.01, "r²SCAN": -0.4}, "+2/0": {"r²SCAN": -1.81}, "+1/0, which are never the lowest together in HSE06": {"HSE06": -3.2, "HISS": -3.15, "TASK": -3.2, "r²SCAN": -3.22}}, "passivated": {"+1/0": {"HSE06": 0.99, "HISS": 1.16, "TASK": 0.89, "r²SCAN": 0.66}, "0/−1": {"HSE06": 1.37, "HISS": 1.72, "TASK": 1.26, "r²SCAN": 1.17}}}, "agreement_of_the_functionals": {"spread_of_the_binding_energy_at_mid-gap": "0.08 eV, or 6% of HSE06's binding energy", "all_give_the_reaction_with_the_elements_one_sign": true}, "bare_at_mid-gap_in_HSE06": [{"charge": "0", "net_spin_moment_mu_B": 0, "atoms": [{"atom": "Si146", "bonds_angstrom": {"O244": 1.625, "O214": 1.632, "O219": 1.637, "Si164": 2.357}, "bond_angles_degrees": [98.6, 101.3, 105.2, 106.0, 113.1, 132.4], "iao_charge": 1.38, "iao_charge_in_the_clean_stack": 1.83}, {"atom": "Si164", "bonds_angstrom": {"O248": 1.623, "O245": 1.624, "O226": 1.624, "Si146": 2.357}, "bond_angles_degrees": [101.9, 106.9, 108.7, 109.3, 109.4, 120.3], "iao_charge": 1.41, "iao_charge_in_the_clean_stack": 1.85}], "distances_across_the_defect_angstrom": {"Si146–Si164": 2.36}, "new_bonds_angstrom": {"Si146–Si164": 2.36}, "largest_move_of_a_host_atom_angstrom": {"within 5 Å": 0.51}, "localised_orbitals": [{"eV": -2.71, "spin": "both", "filling": 1.0, "share_on_the_near_atoms": 0.86, "largest_shares": {"Si146": 0.21, "Si164": 0.21, "O214": 0.1, "O244": 0.07}}], "included_correction_for_periodic_images_eV": 0.0}], "passivated_in_HSE06": [{"charge": "+1", "net_spin_moment_mu_B": 0, "atoms": [{"atom": "H259", "bonds_angstrom": {"Si146": 1.62, "Si164": 1.635}, "bond_angles_degrees": [135.4], "iao_charge": -0.25}, {"atom": "Si146", "bonds_angstrom": {"O219": 1.585, "O214": 1.586, "O244": 1.586, "H259": 1.62}, "bond_angles_degrees": [96.9, 100.3, 108.6, 114.0, 114.3, 119.3], "iao_charge": 1.75, "iao_charge_in_the_clean_stack": 1.83}, {"atom": "Si164", "bonds_angstrom": {"O248": 1.573, "O226": 1.58, "O245": 1.58, "H259": 1.635}, "bond_angles_degrees": [97.2, 100.4, 106.7, 115.3, 115.7, 117.3], "iao_charge": 1.78, "iao_charge_in_the_clean_stack": 1.85}], "distances_across_the_defect_angstrom": {"Si146–Si164": 3.01}, "new_bonds_angstrom": {"Si146–H259": 1.62, "Si164–H259": 1.63}, "largest_move_of_a_host_atom_angstrom": {"within 5 Å": 0.25, "beyond": 0.14}, "near_atoms_angstrom": {"H259": [-0.07, 0.0, 0.24], "Si146": [0.96, -1.08, 0.85], "Si164": [-1.11, 1.11, 0.87], "O245": [-2.13, 1.12, -0.33], "O219": [1.68, -1.82, -0.35], "O244": [-0.11, -1.97, 1.61], "O214": [1.91, -0.13, 1.69], "O226": [-0.16, 2.37, 0.96], "O222": [0.55, -1.12, -2.48], "O248": [-1.61, 0.53, 2.24], "O200": [2.72, 1.19, -0.41], "O203": [-1.75, 0.07, -2.73], "Si156": [-2.82, 0.31, -1.58], "Si151": [1.4, -2.34, -1.89], "Si142": [3.12, 0.83, 1.1], "Si153": [-0.44, -0.4, -3.52], "O198": [-3.32, -1.09, -0.96], "O243": [1.27, 3.24, -1.09], "Si152": [0.33, 3.7, 0.12]}}, {"charge": "0", "net_spin_moment_mu_B": 1, "atoms": [{"atom": "H259", "bonds_angstrom": {"Si146": 1.456}}, {"atom": "Si146", "bonds_angstrom": {"H259": 1.456, "O214": 1.622, "O244": 1.623, "O219": 1.634}, "bond_angles_degrees": [108.3, 108.6, 108.6, 109.6, 109.7, 112.0], "iao_charge": 1.57, "iao_charge_in_the_clean_stack": 1.83}, {"atom": "Si164", "bonds_angstrom": {"O245": 1.618, "O226": 1.634, "O248": 1.635}, "bond_angles_degrees": [107.0, 107.5, 111.6], "iao_charge": 1.37, "iao_charge_in_the_clean_stack": 1.85}], "distances_across_the_defect_angstrom": {"Si146–Si164": 3.86}, "new_bonds_angstrom": {"Si146–H259": 1.46}, "largest_move_of_a_host_atom_angstrom": {"within 5 Å": 0.94, "beyond": 0.1}, "hirshfeld_spins": {"Si164": 0.62}, "hyperfine_couplings_MHz": [{"atom": "Si164", "isotope": "Si-29", "isotropic": -1141.4, "principal_values": [-1259.0, -1082.8, -1082.5]}, {"atom": "O245", "isotope": "O-17", "isotropic": -78.9, "principal_values": [-102.1, -68.0, -66.6]}, {"atom": "O248", "isotope": "O-17", "isotropic": -50.2, "principal_values": [-76.4, -37.8, -36.5]}, {"atom": "O226", "isotope": "O-17", "isotropic": -48.5, "principal_values": [-70.5, -38.0, -37.1]}], "localised_orbitals": [{"eV": -0.55, "spin": "up", "filling": 1.0, "share_on_the_near_atoms": 0.85, "largest_shares": {"Si164": 0.56, "O245": 0.1, "O248": 0.09}}], "included_correction_for_periodic_images_eV": 0.0}, {"charge": "−1", "net_spin_moment_mu_B": 0, "atoms": [{"atom": "H259", "bonds_angstrom": {"Si146": 1.572}, "iao_charge": -0.32}, {"atom": "Si146", "bonds_angstrom": {"H259": 1.572, "O244": 1.668, "O219": 1.723, "O214": 1.742, "Si164": 2.359}, "iao_charge": 1.19, "iao_charge_in_the_clean_stack": 1.83}, {"atom": "Si164", "bonds_angstrom": {"O248": 1.644, "O226": 1.645, "O245": 1.657, "Si146": 2.359}, "bond_angles_degrees": [104.4, 104.6, 106.1, 108.3, 113.6, 118.8], "iao_charge": 1.32, "iao_charge_in_the_clean_stack": 1.85}], "distances_across_the_defect_angstrom": {"Si146–Si164": 2.36}, "new_bonds_angstrom": {"Si146–Si164": 2.36, "Si146–H259": 1.57}, "largest_move_of_a_host_atom_angstrom": {"within 5 Å": 0.44, "beyond": 0.16}, "localised_orbitals": [{"eV": -2.14, "spin": "both", "filling": 1.0, "share_on_the_near_atoms": 0.55, "largest_shares": {"H259": 0.12, "O244": 0.12, "O219": 0.09, "Si146": 0.06}}, {"eV": 0.21, "spin": "both", "filling": 1.0, "share_on_the_near_atoms": 0.97, "largest_shares": {"H259": 0.3, "Si164": 0.23, "Si146": 0.13, "O214": 0.09}}], "included_correction_for_periodic_images_eV": 0.18}], "hydrogen's_vibrations_in_r²SCAN": {"charge": "+1", "harmonic_modes_of_its_H_with_all_other_atoms_held_per_cm": [882, 1126, 1891], "their_zero_point_energy_eV": {"H": 0.242, "D": 0.171}}, "higher_forms_with_the_passivant": {"charge +1": {"r²SCAN": [{"eV_higher": 0.54, "net_spin_moment_mu_B": 0, "new_bonds_angstrom": {"Si146–Si164": 2.37, "O244–H259": 0.98}}, {"eV_higher": 0.58, "net_spin_moment_mu_B": 0, "new_bonds_angstrom": {"Si146–Si164": 2.36, "O219–H259": 1.0}}, {"eV_higher": 0.74, "net_spin_moment_mu_B": 0, "new_bonds_angstrom": {"Si146–Si164": 2.36, "O226–H259": 0.98}}, {"eV_higher": 0.8, "net_spin_moment_mu_B": 0, "new_bonds_angstrom": {"Si146–Si164": 2.36, "O245–H259": 0.99}}]}, "charge 0": {"r²SCAN": [{"eV_higher": 0.13, "net_spin_moment_mu_B": 1, "new_bonds_angstrom": {"Si164–H259": 1.46}}, {"eV_higher": 0.16, "net_spin_moment_mu_B": 1, "new_bonds_angstrom": {"Si146–H259": 1.47}}, {"eV_higher": 0.35, "net_spin_moment_mu_B": 1, "new_bonds_angstrom": {"Si164–H259": 1.5}}]}, "charge −1": {"r²SCAN": [{"eV_higher": 0.07, "net_spin_moment_mu_B": 0, "new_bonds_angstrom": {"Si146–Si164": 2.36, "Si146–H259": 1.53}}, {"eV_higher": 0.35, "net_spin_moment_mu_B": 0, "new_bonds_angstrom": {"Si146–Si164": 2.35, "Si156–H259": 1.58}}, {"eV_higher": 0.52, "net_spin_moment_mu_B": 0, "new_bonds_angstrom": {"Si146–H259": 1.45}}, {"eV_higher": 0.68, "net_spin_moment_mu_B": 0, "new_bonds_angstrom": {"Si164–H259": 1.45}}]}}, "run_times": ["r²SCAN relaxation in our DFT code, 28 runs (257 to 259 atoms): 66 to 1,741 s each on 16 vCPUs (AMD EPYC, AMD EPYC 9755, Intel Xeon, Intel Xeon 6975P-C, Intel Xeon Platinum 8488C).", "search of the defect's forms with the learned potential PET-MAD, 6 runs (257 to 259 atoms): 279 to 494 s each on 16 vCPUs (AMD EPYC).", "r²SCAN single point with a search for lower states in our DFT code, 4 runs (257 to 258 atoms): 103 to 159 s each on 16 vCPUs (AMD EPYC).", "r²SCAN rough single points on the proposed forms in our DFT code, 8 runs (257 to 259 atoms): 45 to 226 s each on 16 vCPUs (AMD EPYC, Intel Xeon, Intel Xeon 6975P-C).", "r²SCAN relaxation in our DFT code, 3 runs (257 atoms): 16 to 37 s each on one H200.", "r²SCAN relaxation in our DFT code, 31 runs (257 to 259 atoms): 11 to 31 s each on one H100.", "relaxations with a learned potential, and not DFT, 19 runs (257 to 259 atoms): 6 to 26 s each on one shared H100.", "HSE06 relaxation in our DFT code, 7 runs (258 to 259 atoms): 17 to 42 s each on one H100.", "HSE06 single point with a search for lower states in our DFT code, 4 runs (257 to 258 atoms): 34 to 39 s each on one H200.", "HSE06 relaxation in our DFT code, 3 runs (257 atoms): 19 to 26 s each on one H200.", "HISS single point with a search for lower states in our DFT code, 4 runs (257 to 258 atoms): 46 to 62 s each on one H200.", "TASK single point with a search for lower states in our DFT code, 3 runs (257 to 258 atoms): 103 to 230 s each on 16 vCPUs (AMD EPYC).", "TASK single point with a search for lower states in our DFT code, 4 runs (257 to 258 atoms): 12 to 14 s each on one H100.", "r²SCAN single point with a search for lower states in our DFT code, 7 runs (258 to 259 atoms): 11 to 14 s each on one H100.", "HSE06 single point with a search for lower states in our DFT code, 6 runs (258 to 259 atoms): 34 to 38 s each on one H100.", "HISS single point with a search for lower states in our DFT code, 3 runs (258 atoms): 48 to 50 s each on one H100.", "r²SCAN displacements of hydrogen in our DFT code (258 atoms): 470 s on 16 vCPUs (Intel Xeon Platinum 8259CL)."]}